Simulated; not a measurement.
{"title": "Diffusion of Mn through β-W, as an interstitial", "series": ["Guests in β-W, between the sites", "Mn in elemental metals, between the sites"], "method": "Plane-wave PAW DFT in our DFT code, in a neutral periodic cell of the ideal crystal, of fixed size, at 0 K, with no zero-point energy or spin–orbit coupling. The learned potential PET-OMat-S 1.0 proposed starting structures, and gives none of the values. r²SCAN relaxed them with quicker settings: a 2×2×2 k-mesh, a smearing of 0.2 eV, coarser grids, larger cores for a host's late metals, and plane waves that fade out around 390 eV. r²SCAN's energies are single points at those structures, on a 5×5×5 mesh (interpolated from a coarser one) with that cutoff at 510 eV and a search for lower electronic and magnetic states, and are extrapolated from a smearing of 0.1 eV to none. PBEsol, RPBE and optB86b-vdW gave single points on the coarse mesh, with spin only where r²SCAN has moments and with those structures stretched to each one's own lattice, and take r²SCAN's correction for the mesh.", "search": "The potential found 6 forms and tried 40 paths between them. r²SCAN then made 10 relaxations, screened the saddles that could matter by single points, and made 1 climbing-image elastic band, from bent starts. No saddle's vibrations were calculated. The search lets the guest push out a host atom that stays near, but adds no other defect to the ideal crystal. This is diffusion through the perfect lattice, while in a real film grain boundaries are often much faster.", "definitions": "The migration barrier is the highest saddle of the lowest path found on which the guest can travel without end, over the defect's lowest form. The highest saddle over the guest's own element is the solution energy plus the barrier. The guest comes from face-centred cubic Mn (not the measured α phase), begun antiferromagnetic, whose atoms' moments, in μB, are 3.7 in r²SCAN, 0.8 in PBEsol, 2.1 in RPBE and 1.3 in optB86b-vdW. A relaxation volume is by how much the defect would swell a free crystal, and directions are on the conventional cell's three axes.", "known_errors": "Against measurements, the main method's activation energies, by the lower of both routes, were 24% off on average (0.28 eV, and at worst 56% too low, for Ni in Zr) for 5 fast diffusers in Ti and Zr. Differences between guests in one host were off by 0.26 eV, which is 26% of their mean size, and 6 of the 6 over 0.3 eV had the right sign. That misses our mark for the values. The barrier wasn't checked apart from the other terms. In tests, a final mesh 1.6 times as dense moved 9 barriers by 0.01 eV on average (0.4% of their size, and 0.03 eV at most), and 21 vacancies' formation energies by 0.03 eV on average (1.4% of their size, and 0.13 eV at most). Cells of twice the size moved 14 barriers by 0.09 eV on average (3.0% of their size, and 0.39 eV at most), and 12 vacancies' formation energies by 0.07 eV on average (2.3% of their size, and 0.29 eV at most). VASP in our DFT code's place moved 7 barriers by 0.01 eV on average (0.3% of their size, and 0.02 eV at most), and 4 vacancies' formation energies by 0.01 eV on average (0.3% of their size, and 0.02 eV at most). The search can miss a lower path or form. Of 53 routes that a test searched again, twice as hard and with other potentials, 4 ended with a saddle or a resting form over 0.1 eV lower, and 2 with one that much higher, by up to 23% of the barrier. ", "host": {"name": "β-W", "structure": "A15 (the β phase)", "space_group": "Pm-3n (223)", "r²SCAN lattice constants, Å": [5.054, 5.054, 5.054], "r²SCAN bulk modulus, GPa": 314, "supercell": "128 sites, at least 14.29 Å from their images"}, "values": {"migration barrier, eV": {"r²SCAN": 0.95, "PBEsol": 0.83, "RPBE": 0.86, "optB86b-vdW": 0.83}, "solution energy, eV": {"r²SCAN": 5.34, "PBEsol": 4.8, "RPBE": 4.73, "optB86b-vdW": 4.65}, "highest saddle over the guest's own element, eV": {"r²SCAN": 6.29, "PBEsol": 5.63, "RPBE": 5.59, "optB86b-vdW": 5.48}, "highest saddle over the guest on a host's site, eV": {"r²SCAN": 5.89, "PBEsol": 5.42, "RPBE": 5.35, "optB86b-vdW": 5.26}, "directions": "That barrier is for travel in all three dimensions.", "agreement": "r²SCAN, PBEsol, RPBE and optB86b-vdW put the migration barrier from 0.83 to 0.95 eV, a spread of 13% of r²SCAN's value."}, "rates": {"about": "Each is log₁₀ of a rate in s⁻¹, as ν exp(−E/kT) with that functional's energy. ν is 7 THz, the frequency in a sine-shaped well of the limiting hop's r²SCAN height, length and mass. That leaves out the entropy and the number of equivalent hops, which can add two or more decades, and an error of 0.1 eV is 0.75 decades at 400 °C.", "one interstitial's passages over the highest saddle": {"100 °C": {"r²SCAN": 0.0, "PBEsol": 1.7, "RPBE": 1.3, "optB86b-vdW": 1.6}, "400 °C": {"r²SCAN": 5.7, "PBEsol": 6.7, "RPBE": 6.4, "optB86b-vdW": 6.6}, "800 °C": {"r²SCAN": 8.4, "PBEsol": 9.0, "RPBE": 8.8, "optB86b-vdW": 8.9}}}, "the lowest form, in r²SCAN": {"form": "The guest lies off the sites, 1.78 Å from the nearest.", "guest's nearest atoms' distances, Å": {"W": [2.22, 2.22, 2.22, 2.28, 2.28]}, "guest's Bader charge, e": -0.49, "guest's Bader volume, Å³": 11.0, "guest's moment, μB": 0.0, "relaxation volume, Å³": 15.5, "atoms around the guest (x y z from it, Å)": "W 1.56 -0.01 1.57; W -0.01 1.56 -1.57; W -1.57 -1.57 0.00; W 1.31 -1.32 -1.31; W -1.32 1.31 1.32; W 1.26 2.51 1.28; W 2.51 1.26 -1.28; W -2.53 1.28 -1.26; W -1.27 -1.29 -2.52; W -1.29 -1.27 2.52; W 1.28 -2.53 1.26"}, "the highest saddle, in r²SCAN": {"on a hop in which": "the guest moves 1.3 Å", "guest's nearest atoms' distances, Å": {"W": [2.06, 2.21, 2.26, 2.52, 2.56, 2.61]}, "guest's Bader charge, e": -0.44, "guest's Bader volume, Å³": 10.9, "guest's moment, μB": 0.0, "relaxation volume, Å³": 15.4, "atoms around the guest (x y z from it, Å)": "W -0.67 -0.07 -1.94; W -0.48 -1.46 1.59; W 0.87 1.36 1.58; W 2.11 -1.37 0.12; W -1.73 1.24 1.43; W 2.00 1.20 -1.16; W -0.49 2.48 -1.19; W -0.49 -2.56 -1.18; W -2.95 -1.31 0.08; W 2.04 -1.33 -2.45; W -3.01 1.22 -1.20"}, "path": {"about": "Energies here are r²SCAN's with the quicker settings, over form A, which is the lowest with the final ones. These hops can be repeated without end, and each round advances the guest by 2.53 Å along [1 0 0] on average.", "forms": {"A": {"energy, eV": 0.0, "form": "The guest lies off the sites, 1.78 Å from the nearest."}, "B": {"energy, eV": 0.61, "form": "The guest lies off the sites, 1.22 Å from the nearest. Empty or shared site: W (1.2 Å from the guest). An atom of W lies off the sites, 2.04 Å from the guest."}}, "hops": [{"from": "A", "to": "B", "in which": "the guest moves 1.3 Å", "top, eV": 0.94}, {"from": "B", "to": "A", "in which": "the guest moves 1.3 Å", "top, eV": 0.94}]}, "run_times": ["r²SCAN relaxation of the perfect supercell, in our DFT code (128 atoms): 149 s on 16 vCPUs (AMD EPYC).", "r²SCAN single points at the full cutoff, on the fine mesh with a search for lower electronic states, and on the coarse mesh, in our DFT code (128 atoms): 748 s on 32 vCPUs (Intel Xeon).", "single points in PBEsol, RPBE, optB86b-vdW, in our DFT code (128 atoms): 363 s on 8 vCPUs (AMD EPYC).", "relaxations of a reference crystal or molecule in each functional, in our DFT code, 6 runs (1 to 8 atoms): 8 to 35 s each on 8 vCPUs (AMD EPYC).", "a search for forms and paths with the learned potential PET-OMat-S 1.0, which only proposes structures (129 atoms): 1,199 s on 8 vCPUs (AMD EPYC).", "a stretch of the search for the lowest path, which is many r²SCAN relaxations and elastic bands, in our DFT code (129 atoms): 212 s on one H100.", "r²SCAN single points at the full cutoff, on the fine mesh with a search for lower electronic states, and on the coarse mesh, in our DFT code, 2 runs (129 atoms): 42 to 54 s each on one H100.", "single points in PBEsol, RPBE, optB86b-vdW, in our DFT code (129 atoms): 20 s on one H100."]}